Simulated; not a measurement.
{"formula": "ThPa2Pu3P6", "space_group": "C2/m", "property": "magnetic ground state among collinear orders", "method": {"name": "r²SCAN", "program": "dft", "known_error": "On compounds of Ce, Yb and the actinides in our tests, it told rightly whether a magnet has a net moment or is an antiferromagnet in 29 of 41, and gave moments to 30 of 43 that have no magnetic order."}, "notes": ["The moments are spins alone, and a site's is that within a sphere whose radius is about 0.4 of its atom's shortest bond.", "A label such as Pu1 counts that element's sites, in the structure's order.", "The values with spin–orbit coupling rest on a further run, with no atom moved and the spins started along c. All the others leave it out. A small change in an actinide's spin doesn't show that the coupling matters little.", "Few compounds of Pa have been made, so a missing competing phase is likelier than usual.", "A partly filled 5f shell has several states in r²SCAN, and a calculation can end in one that is up to 0.1 eV per atom above the lowest, with another gap and another ranking of the magnetic orders. In our tests, r²SCAN's volumes for metals with moments on plutonium ran from 6% too small to 10% too large.", "The moments on plutonium are the spins alone, without the orbital moment, which opposes the spin and is usually as large or larger. The real moments on plutonium, and their order, may be quite different, and in many such metals they vanish. With five 5f electrons plutonium's real moment is about 1 μB at most, and with six it is zero, so a larger spin here doesn't mean a larger real moment.", "DFT can miss strong correlation in the 5f bands of protactinium and plutonium, so the real states at the Fermi level may be quite different.", "r²SCAN can give a metal moments that are too large, or that the real one lacks, and can choose the wrong order."], "caution": "Some of these results are doubtful; see the notes after them.", "structure": {"cell": {"a": 6.971, "b": 12.075, "c": 7.028, "beta": 109.32}, "sites": [["Th", "2a", 0, 0, 0], ["Pa", "4g", 0, 0.333, 0], ["Pu", "2d", 0, 0.5, 0.5], ["Pu", "4h", 0, 0.1643, 0.5], ["P", "4i", 0.2606, 0, 0.754], ["P", "8j", 0.2464, 0.3288, 0.7532]], "relaxed_in": "r²SCAN", "starting_structure": "a calculated one from the Alexandria database"}, "values": {"magnetic_order": "ferromagnetic", "kind_of_order_is_decided_in_this_method": true, "net_moment_μB_per_formula_unit": 15.72, "magnetisation_T": 0.66, "site_moments_μB": {"Pa": 0.04, "Pu1": 4.73, "Pu2": 4.74, "P1": -0.06, "P2": -0.06}, "spin_polarisation_at_fermi_level_percent": -23, "with_spin_orbit": {"sizes_of_spin_moments_μB": {"Pu": 4.51}, "net_spin_moment_μB_per_formula_unit": 15.3}, "without_it_on_the_same_k_points": {"sizes_of_spin_moments_μB": {"Pu": 4.75}, "net_spin_moment_μB_per_formula_unit": 15.84}, "list_of_orders": [{"order": "parallel spins", "energy_meV_per_magnetic_atom": 0}, {"order": "spins opposed in none of the Pu2–Pu2 pairs at 3.97 Å, none of the Pu1–Pu2 pairs at 4.05 Å, all at 7.02 Å and all of the Pu1–Pu1 pairs at 7.03 Å", "energy_meV_per_magnetic_atom": 6.0}, {"order": "spins opposed in half of the Pu2–Pu2 pairs at 3.97 Å, half of the Pu1–Pu2 pairs at 4.05 Å, 3/4 at 7.02 Å and all of the Pu1–Pu1 pairs at 7.03 Å", "energy_meV_per_magnetic_atom": 19.3}, {"order": "spins opposed in all of the Pu2–Pu2 pairs at 3.97 Å, none of the Pu1–Pu2 pairs at 4.05 Å, half at 7.02 Å and all of the Pu1–Pu1 pairs at 7.03 Å", "energy_meV_per_magnetic_atom": 43}]}, "ground_state": {"method": "r²SCAN", "program": "dft", "energy_above_hull_meV_per_atom": 9}, "notes_on_the_results": {"notes": ["By their coarse meshes of k-points, the list's energies can be several meV off.", "The polarisation is averaged over about 0.1 eV, and is negative since it favours the minority spin.", "This is the lowest state found from 14 collinear starts. The list's distances and energies, per Pu, are from rougher runs with fewer k-points, on the structure relaxed from parallel spins. With the two compared states relaxed and with the full k-points, the best other state lies 5.1 meV per Pu higher. The list leaves out further states, from +36 up.", "Spin–orbit coupling takes the ground state's density of states at the Fermi level from 0.58 to 0.75 per eV per atom. So large a change may come from a sharp peak, and is then unreliable."]}}